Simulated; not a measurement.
{"formula": "Ca4Ni2Zn3", "space_group": "C2/m", "property": "surface energy and work function", "of": {"face": "(0 1 0)", "termination": "Ca4Ni2Zn3, with Ca4Ni2Zn3 at 1.96 Å beneath it as cut"}, "method": {"name": "r²SCAN on a slab", "program": "dft", "known_error": "In our r²SCAN tests, work functions were 0.2 eV too low on average and up to 0.7 (37 faces of 16 crystals), and five elements' mean surface energies within 21% of measurement; compounds' are untested."}, "notes": ["The slab has no spin, so any moment that Ni would take up at the face is left out.", "The surface stress is rough: in our test on one face of a metal, it went from 0.8 to 1.9 N/m with the mesh and the thickness.", "The cut breaks 15.5 Ca–Zn (3.18 to 3.25 Å), 7.8 Ni–Zn (2.45 to 2.47 Å), 5.8 Ca–Ca (3.53 to 3.66 Å) and 3.9 Ca–Ni (3.02 Å) bonds per nm², for the two new faces together.", "The slab is bare and stoichiometric. A learned potential (PET-OMat) chose its cut and starting positions, from which r²SCAN relaxed it. A reconstruction may have been missed, and no other thickness was tried."], "structure": {"cell": {"a": 15.442, "b": 3.921, "c": 7.085, "beta": 109.49}, "sites": [["Ca", "4i", 0.2306, 0, 0.1894], ["Ca", "4i", 0.4253, 0, 0.628], ["Ni", "4i", 0.4127, 0, 0.0481], ["Zn", "2a", 0, 0, 0], ["Zn", "4i", 0.0978, 0, 0.7523]], "relaxed_in": "r²SCAN", "starting_structure": "a calculated one from the Alexandria database", "slab": {"atoms": 54, "thickness_A": 11.8, "surface_cell": {"a": 7.09, "b": 14.69, "gamma": 82.4}}}, "values": {"surface_energy_J_per_m2": 0.97, "work_function_eV": 3.0, "tensile_surface_stress_averaged_over_directions_N_per_m": 0.7, "outer_atoms_move_out_from_slab_middle_A": {"Ca": 0.16, "Ni": -0.29, "Zn": -0.15}}, "ground_state": {"method": "r²SCAN", "program": "dft", "energy_above_hull_meV_per_atom": 13, "magnetic_order": "none"}, "run_times": {"this_property": ["The learned potential PET-OMat, first guess at the structure, which DFT may not use (9 atoms): 12 s on 4 vCPUs (AMD EPYC).", "The learned potential PET-OMat, screening and relaxations of candidate slabs, 3 runs (at most 112 atoms): from 31 s (1 face) to 2.4 min (14 faces) on 16 vCPUs, summing to 3.5 min.", "r²SCAN relaxation in a fixed cell, 3 runs (cell with vacuum): from 20 s (18 atoms, 50 k-points, 4 steps) to 53 s (54 atoms, 18 k-points, 5 steps) on 16 vCPUs, summing to 2.0 min.", "r²SCAN single point, 6 runs: from 20 s (9 atoms, 980 k-points) to 90 s (9 atoms, 1,008 k-points) on 16 vCPUs, summing to 5.2 min.", "Together these used 2.9 vCPU-hours.", "These runs were for 3 cuts of its faces together."]}}